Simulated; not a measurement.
{"formula": "PrPd2Si", "space_group": "Pnma", "property": "optical response and colour of a metal", "method": {"name": "r²SCAN", "program": "our DFT code", "known_error": "In our tests on 21 metals, its reflectance near 633 nm missed the measured one by 4 percentage points in the median, but by 19 to 28 in copper, TiN and AuAl₂, and in an earlier test by 38 in VN."}, "notes": ["The spectrum is that of independent particles, without local fields or spin–orbit coupling. The free electrons' damping isn't calculated, but taken as 0.1 eV. The transitions between bands are smeared by 0.1 eV, and their lifetimes, which would smooth peaks and dips, are left out.", "A reflectance is a flat surface's at normal incidence, and the colour is that of its mirror reflection in daylight. They and ε are means over polarisations. The film is free-standing and has that mean ε, and the sunlight is AM1.5G. The sphere is far smaller than the wavelength, and a value for a range is a mean over photon energy.", "The 4f electrons of Pr are held in the core, so every transition from or to them is missing.", "The lowest plasmon is taken as the first energy at which ε₁ rises through zero with an ε₂ under 2, or under 5 if that zero is sharp. The strongest peak of energy loss can lie far higher. Over 8 eV ε₁ often grazes zero, so the plasmon can be many eV wide, and another zero could have counted. Its energy hasn't been tested against measurement.", "The remaining notes are on the crystal's structure and ground state.", "Pr is calculated as trivalent, with its 4f electrons held in the core, so their moment and levels are left out. Its PAW file is pslibrary's, regenerated with an added f projector that was set by agreement with VASP."], "structure": {"cell": {"a": 7.606, "b": 6.905, "c": 5.72}, "sites": [["Pr", "4c", 0.0312, 0.25, 0.1461], ["Pd", "8d", 0.1728, 0.0527, 0.5925], ["Si", "4c", 0.3736, 0.25, 0.8506]], "relaxed_in": "r²SCAN", "starting_structure": "a calculated one from the Materials Project"}, "values": {"unscreened_plasma_energy_of_free_electrons_eV": 2.38, "least_unscreened_plasma_energy_over_polarisations_eV": 1.71, "polarisation_of_plasmon_and_onset": "along b", "lowest_plasmon_eV": 13.87, "interband_onset_eV": null, "reflectance_percent": {"450 nm": 44, "550 nm": 54, "633 nm": 55, "650 nm": 55}, "permittivity_at_633_nm": {"ε1": -0.37, "ε2": 21}, "interband_ε2": {"0.5 eV": 43, "0.75 eV": 35, "1 eV": 33, "1.25 eV": 26, "1.5 eV": 28, "2 eV": 20, "3 eV": 12, "5 eV": 7.8}, "plasmonic_quality_−ε1/ε2_at_633_nm": 0.02, "colour_CIELAB": {"L*": 78, "a*": -2, "b*": 8, "C*": 8}, "sunlight_absorbed_by_an_opaque_piece_percent": 46, "daylight_through_a_10_nm_film_percent": 25, "width_of_hyperbolic_range_eV": 0.0, "absorption_of_a_small_sphere_in_water_um2_per_um3": {"400 to 700 nm": 17, "700 to 1350 nm": 4.6}, "mean_interband_ε2_from_800_to_2500_nm": 32}, "ground_state": {"method": "r²SCAN", "program": "our DFT code", "energy_above_hull_meV_per_atom": 3, "magnetic_order_without_4f_moments": "none"}, "notes_on_the_results": {"notes": ["The free electrons' plasma energy is 2.38 eV (2.6 along a, 2.7 along b and 1.7 along c). The plasmon is given for light polarised along b, where the crystal conducts best. That polarisation's ε₁ first rises through zero at 0.49 eV, but with an ε₂ of 48 that is too damped to count as a plasmon. The lowest zero that is sharp, or has little loss, is the plasmon at 13.87 eV.", "For light polarised along b, the ε₂ of the transitions between bands is already over 1 at 0.3 eV, the lowest energy that is looked at, so no onset is given. A clear window, in which it stays under 1 just above the plasmon, is looked for only where the plasmon lies under 5 eV.", "At 633 nm, by axis, ε is −4.8 + 24i along a, 1.7 + 20i along b and 1.9 + 19i along c. Depending on the polarisation, it reflects 60% along a, 52% along b and 51% along c, a contrast of 9 points.", "The absorption of a small sphere of it in water has no strong, clear peak between 0.5 and 5 eV, but rises to 60 μm² per μm³ by 5 eV. The sphere's plasmon needs ε₁ near −3.5 and a small ε₂.", "From 5.15 eV to 6.40 eV, ε₁ is negative for one polarisation and positive for another, and that is the widest of several such stretches. But to count as hyperbolic it has to be larger in size than ε₂ in both, and no such range is 0.05 eV wide. Within that stretch it comes nearest at 5.36 eV, where ε is −1.2 + 7.4i along a, 1.1 + 5.5i along b and −0.35 + 7.4i along c."]}, "run_times": {"this_property": ["Our DFT code, r²SCAN single point with independent-particle optics (16 atoms, 192 k-points, 148 empty bands): 57 min on 16 vCPUs (AMD EPYC)."]}}